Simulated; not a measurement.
{"formula": "LiTiO(PO4)", "space_group": "P-1", "property": "band gap", "method": {"name": "HSE06, without phonons or spin–orbit coupling, but for the values that name the coupling", "program": "dft"}, "notes": ["Coordinates of k are in the reciprocal axes of the conventional cell.", "The remaining notes are on the crystal's structure and ground state.", "A real form can lie above another if it is made at high pressure or temperature. DFT can also misrank two forms, as r²SCAN puts rutile above anatase, and hcp Co above bcc."], "structure": {"cell": {"a": 6.902, "b": 7.156, "c": 7.878, "alpha": 90.61, "beta": 91.4, "gamma": 117.05}, "sites": [["Li", "2i", 0.1915, 0.1884, 0.064], ["Li", "2i", 0.2886, 0.7083, 0.436], ["Ti", "2i", 0.252, 0.9813, 0.7369], ["Ti", "2i", 0.2543, 0.4835, 0.7621], ["P", "2i", 0.2311, 0.761, 0.0943], ["P", "2i", 0.2695, 0.2476, 0.4055], ["O", "2i", 0.0533, 0.0894, 0.3207], ["O", "2i", 0.0756, 0.6554, 0.239], ["O", "2i", 0.1469, 0.8854, 0.9799], ["O", "2i", 0.2291, 0.7406, 0.6681], ["O", "2i", 0.2452, 0.4189, 0.5095], ["O", "2i", 0.2674, 0.2595, 0.8303], ["O", "2i", 0.2594, 0.5947, 0.9886], ["O", "2i", 0.361, 0.1326, 0.522], ["O", "2i", 0.4201, 0.3445, 0.2564], ["O", "2i", 0.4463, 0.9126, 0.1826]], "relaxed_in": "r²SCAN", "starting_structure": "a measured one from the Crystallography Open Database"}, "values": {"band_gap_eV": 4.99, "gap_type": "direct", "valence_top_at": "zone-boundary point k = (0.5, 0, −0.5)", "conduction_bottom_at": "zone-boundary point k = (0.5, 0, −0.5)", "least_direct_gap_eV": 4.99, "band_gap_with_spin_orbit_eV": 4.99}, "ground_state": {"method": "r²SCAN", "program": "dft", "energy_above_hull_meV_per_atom": 14, "band_gap_eV": 3.64, "magnetic_order": "none"}, "notes_on_the_results": {"notes": ["The valence bands are as high at a point near k = (−0.56, 0.23, 0.4), to within 0.01 eV.", "Spin–orbit coupling doesn't change the gap in r²SCAN on this structure, and so is taken not to change HSE06's.", "The remaining notes are on the crystal's structure and ground state.", "The crystal lies 14 meV per atom above another structure of this formula, a measured one (COD 1528405) in space group Pnma."], "on_the_method": {"known_error": "In our tests on 35 oxides of early transition metals to which it gave over 4 eV, HSE06's gap was always wider than the measured one, mostly an edge of absorption, by 1.0 eV on average."}}, "run_times": {"this_property": ["HSE06 single point with band energies (32 atoms, 3×3×3 k-mesh, bands at 10 k-points): 37 s on 16 vCPUs (AMD EPYC).", "r²SCAN+SOC single point with band energies (32 atoms, 36 k-points, with a search for the band edges over many further k-points): 27 s on 16 vCPUs (AMD EPYC).", "Together these used 17 vCPU-minutes.", "Of these, the runs added for a study of the band edges with spin–orbit coupling (methods run: r²SCAN+SOC) used 7.2 vCPU-minutes.", "A calculation may also rest on runs that weren't added for it."]}}